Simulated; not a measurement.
{"formula": "Pb3Bi2Se6", "space_group": "R-3m", "property": "spin–orbit splittings at the band edges", "method": {"name": "r²SCAN with spin–orbit coupling", "program": "dft", "known_error": "In our tests on 11 semiconductors with no atom heavier than tellurium, r²SCAN's split-off energies were typically 5% under the measured ones (in Carrier and Wei, arXiv:cond-mat/0403409), while its gaps are usually too narrow, and its spin splittings have had only one test against measurement (Sakano et al., arXiv:1205.3005)."}, "notes": ["The bands, and so the gap, were made self-consistent with spin–orbit coupling, with no atom moved.", "The crystal has an inversion, which with time reversal keeps every level twofold, so no band's spins are split.", "Coordinates of k are in the reciprocal axes of the conventional cell.", "The remaining notes are on the crystal's structure and ground state.", "The ground state's two gaps alone don't show whether spin–orbit coupling has inverted the bands.", "Without spin–orbit coupling, the gap in r²SCAN+rVV10 of a compound of Pb, Bi or Po can be far wider than the real one, as it is in PbTe and Bi₂Te₃.", "With spin–orbit coupling a gap in r²SCAN+rVV10 is usually too narrow, unless the bands are inverted, so it needn't be nearer the real one than the gap without."], "caution": "Some of these results are doubtful; see the notes after them.", "structure": {"cell": {"a": 4.243, "c": 61.252}, "sites": [["Pb", "3a", 0, 0, 0], ["Pb", "6c", 0, 0, 0.2737], ["Bi", "6c", 0, 0, 0.4535], ["Se", "6c", 0, 0, 0.0891], ["Se", "6c", 0, 0, 0.1889], ["Se", "6c", 0, 0, 0.363]], "relaxed_in": "r²SCAN+rVV10", "starting_structure": "a calculated one, made by putting other elements into a structure from the Materials Project or the Crystallography Open Database and relaxing it with the learned potential PET-OMat"}, "values": {"r²SCAN_gap_without_the_coupling_eV": 0.73, "r²SCAN_gap_with_the_coupling_eV": 0.18, "valence_top_at": "zone-boundary point k = (0, 0, 1.5)", "conduction_bottom_at": "zone-boundary point k = (0, 0, 1.5)", "valence_spin_splitting_meV": 0, "valence_spin_splitting_coefficient_α_eV_Å": 0, "conduction_spin_splitting_meV": 0, "conduction_spin_splitting_coefficient_α_eV_Å": 0}, "ground_state": {"method": "r²SCAN+rVV10", "program": "dft", "energy_above_hull_meV_per_atom": 4, "magnetic_order": "none"}, "notes_on_the_results": {"notes": ["In so narrow a gap the coupling may have inverted the bands, which this calculation doesn't check.", "Without the coupling, neither edge is a threefold level that lies clear of the other bands, so no split-off energy is given."]}, "run_times": {"this_property": ["r²SCAN single point, 2 runs (11 atoms): 12 s (49 k-points) and 20 s (169 k-points) on 4 vCPUs (Intel Xeon).", "r²SCAN single point with band energies (11 atoms, 100 k-points, bands at 55 k-points): 33 s on 16 vCPUs (AMD EPYC).", "r²SCAN single point with band energies (11 atoms, 100 k-points, bands at 17 k-points): 20 s on 4 vCPUs (Intel Xeon).", "r²SCAN+SOC single point with band energies (11 atoms, 49 k-points, with a search for the band edges over many further k-points): 18 s on 16 vCPUs (Intel Xeon).", "Together these used 17 vCPU-minutes."]}}